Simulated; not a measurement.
{"formula": "ScGeSbO6", "space_group": "P4_2nm", "property": "refractive index and optical absorption", "method": {"name": "r²SCAN by independent particles, moved to HSE06's gap, without excitons, local fields, phonons or spin–orbit coupling", "program": "dft", "known_error": "In our tests on 54 crystals with direct gaps over 1.2 eV, it missed the refractive index measured below the gap by 3% on average, while Abbe numbers were about a quarter too high, and absorption near the edge was often only half the measured."}, "notes": ["If p, d or f levels of Sb form a band edge, spin–orbit coupling mixes them, which can brighten a weak or forbidden transition, though not one that parity forbids, and can shrink the spread between polarisations.", "The onsets share the error of HSE06's gap. In our tests on 31 oxides and halides of Zn, Cd, Ga, In, Ge, Sn or Sb, HSE06's gap was nearly always narrower than the measured one, by 0.55 eV on average.", "The remaining notes are on the crystal's structure and ground state.", "The gap in r²SCAN is typically 20 to 30% too narrow, by our tests."], "structure": {"cell": {"a": 4.631, "c": 9.16}, "sites": [["Sc", "2a", 0, 0, 0], ["Ge", "2a", 0, 0, 0.332], ["Sb", "2a", 0, 0, 0.6668], ["O", "4c", 0.184, 0.184, 0.4934], ["O", "4c", 0.1955, 0.1955, 0.1784], ["O", "4c", 0.2069, 0.2069, 0.8257]], "relaxed_in": "r²SCAN", "starting_structure": "a calculated one from the Alexandria database"}, "values": {"refractive_index_at_long_wavelengths": 1.96, "electronic_permittivity": 3.86, "refractive_index_at_589_nm": 2.0, "refractive_index_at_589_nm_by_polarisation": {"across c": 1.96, "along c": 2.06}, "birefringence_at_long_wavelengths": 0.097, "birefringence_at_589_nm": 0.1, "abbe_number": 40, "onset_of_direct_absorption_at_1_per_μm_eV": 4.48, "onset_above_band_gap_eV": 0.69, "onset_of_direct_absorption_at_10_per_μm_eV": 5.49, "direct_absorption_at_589_nm_per_μm": 0, "efficiency_of_an_ideal_solar_cell_0.5_μm_thick_by_direct_absorption_percent": 0.0}, "ground_state": {"method": "r²SCAN", "program": "dft", "energy_above_hull_meV_per_atom": 48, "magnetic_order": "none"}, "notes_on_the_results": {"notes": ["Every transition is moved up by 1.11 eV, which makes the least direct gap 3.79 eV, as in HSE06. That is also its band gap.", "The transition across r²SCAN's least direct gap, at Γ, is forbidden or nearly so: its Kane energy 2|p|²/m is under 0.01 eV. The first transition at that point whose mean Kane energy is 1 eV or more lies 0.65 eV higher.", "Direct absorption that is under 1 per μm, but can still matter in a thick piece, begins at the least direct gap of 3.79 eV.", "Some polarisation reaches 1 per μm at 4.46 eV, and at 5.19 eV all of them do, a spread of 0.73 eV. By axis, it is first reached at 4.46 eV across c and 5.19 eV along c.", "Up to 11 eV, the mean ε₂, smoothed, has a peak of 3.7 at 7.8 eV.", "The remaining notes are on the crystal's structure and ground state.", "The crystal lies 48 meV per atom above another structure of this formula, one from our own calculations in space group P321."]}, "run_times": {"this_property": ["HSE06 single point with band energies (18 atoms, 75 k-points, bands at 1 k-point): 42 s on 16 vCPUs (AMD EPYC).", "r²SCAN single point with independent-particle optics, 2 runs (18 atoms, 100 k-points): 20 s (1 k-point for the optics, 37 empty bands) and 5.1 min (57 empty bands) on 4 vCPUs (AMD EPYC).", "Together these used 33 vCPU-minutes."]}}